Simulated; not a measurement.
{"formula": "InI", "space_group": "Cmcm", "property": "the gap in a hybrid whose exact exchange follows the crystal's screening at every distance", "method": {"name": "a range-separated dielectric-dependent hybrid, starting from the crystal as relaxed in r²SCAN+rVV10", "program": "dft", "run_in": "DD-RSH-CAM with spin–orbit coupling", "in_general": "DD-RSH-CAM (Chen et al., 2018, Phys. Rev. Materials 2, 073803) has full exact exchange at short range, and at long range a share 1/ε∞, by r²SCAN. Elements beyond Ni bring spin–orbit coupling, except beside some lanthanides. Zero-point motion is omitted. On 37 semiconductors without O or Cu, at measured cells, its mean error was 0.16 eV, and plain HSE06's 0.22. Many oxides' gaps are 0.5 to 1 eV too wide. The DFT code gives the permittivity, the screening and the levels. Our own scripts fit the range, and find the band edges, taking levels between the k-mesh's points from a like hybrid of shorter range."}, "structure": {"cell": {"a": 4.831, "b": 12.653, "c": 4.711}, "sites": [["In", "4c", 0, 0.0995, 0.25], ["I", "4c", 0, 0.353, 0.25]], "relaxed_in": "r²SCAN+rVV10", "starting_structure": "a measured one from the Crystallography Open Database"}, "values": {"band_gap_by_DD-RSH-CAM_in_eV": 1.4, "excess_of_the_least_direct_gap_over_the_band_gap_by_DD-RSH-CAM_in_eV": 0.19, "electronic_permittivity_by_r²SCAN": 9.1, "inverse_range_of_the_screening_in_Å⁻¹": 1.13}, "notes_on_the_results": {"notes": ["The DFT code calculated the crystal as relaxed in r²SCAN+rVV10, with no atom moved, and made its orbitals self-consistent in the dielectric-dependent hybrid DD-RSH-CAM. Here its share of exact exchange falls from 100% at short range to 11.0% at long range, and the rest is PBE's. The share is half way down when two electrons are 0.42 Å apart.", "The share at long range is the inverse of the electronic permittivity, which by perturbation theory in r²SCAN is 9.10, the mean of the principal values 8.34, 9.00 and 9.97.", "The inverse range, μ = 1.13 Å⁻¹, is fitted to the screening, as calculated at 620 wavevectors in the random-phase approximation on r²SCAN's bands.", "Band gap in DD-RSH-CAM, with spin–orbit coupling: 1.40 eV, indirect, from a point near k = (0.56, 0, 0) to a point near k = (0, 1, 0.32). The least direct gap is 1.59 eV, at a point near k = (0, 1, 0.32). Without the coupling the band gap is 1.44 eV. The change that the coupling makes was found on a coarser k-mesh. Here k is in the reciprocal axes of the conventional cell."]}, "run_times": {"this_calculation": ["r²SCAN DFPT permittivity and Born charges with their ground state (4 atoms, 160 k-points, 1,008-point non-uniform k-mesh for the field's response in a reduced basis): 8.4 min on 4 vCPUs (Intel Xeon).", "RPA@r²SCAN dielectric matrix at one q-point with its ground state (4 atoms, 6 k-points, 1,292 empty bands, 150 eV screening cutoff): 44 s on 16 vCPUs (Intel Xeon).", "DD-RSH-CAM single point, 2 runs (4 atoms): 24 s (100 k-points) and 47 s (162 k-points) on 16 vCPUs (Intel Xeon).", "DD-RSH-CAM's screened stand-in single point with band energies, 2 runs (4 atoms): 66 s (100 k-points, bands at 7 k-points) and 1.7 min (162 k-points, bands at 9 k-points) on 16 vCPUs (AMD EPYC).", "r²SCAN+SOC single point with band energies (4 atoms, 48 k-points, with a search for the band edges over many further k-points): 93 s on 16 vCPUs (Intel Xeon).", "DD-RSH-CAM+SOC single point (4 atoms, 100 k-points): 2.7 min on 16 vCPUs (Intel Xeon).", "DD-RSH-CAM's screened stand-in+SOC single point with band energies (4 atoms, 100 k-points, bands at 2 k-points): 4.4 min on 16 vCPUs (Intel Xeon).", "Together these used 4.1 vCPU-hours."]}}